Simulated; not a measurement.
{"formula": "CoSb3", "space_group": "Im-3", "property": "the electronic and static permittivities, Born charges and optical vibrations at Γ", "method": {"name": "the dielectric response, starting from the crystal as relaxed in r²SCAN+D3", "program": "our DFT code", "as_run": ["Our DFT code calculated the response to a field and the vibrations at Γ by perturbation theory in r²SCAN+D3, for the relaxed crystal. The k-mesh may be coarse for the vibrations. It wasn't refined further, since a small error in their forces would change the static permittivity by under 4%."], "in_general": "Perturbation theory gives the electronic permittivity and, except in most magnets, the Born charges. Where it can't take the ground state's functional, another stands in. Harmonic vibrations give the ions' part. Against measurements, r²SCAN's electronic permittivity was typically 5% off (HSE06's 2%), at worst 31% high or 66% low, and the top frequency 3%. Across 120 crystals, r²SCAN's static permittivity was typically 4% off below 20, and 21% above. Our DFT code gives the electrons' response and force constants. A repeat uses VASP. Our own scripts take slopes where runs give only forces or Berry phases, impose symmetry and sum rules, find the modes, and apply Gonze and Lee's formulas.", "caveats": ["In our tests r²SCAN's ε∞ was 7% above measurement in GaAs, but 29% in Cu₂O, whose band edge has d states."]}, "caution": "Some of these results are doubtful; see the notes after them.", "values": {"electronic_permittivity": null, "static_permittivity": null, "refractive_index": null, "birefringence": null, "lowest_optical_vibration_at_Γ_in_cm⁻¹": null, "highest_vibration_at_Γ_without_the_longitudinal_shift_in_cm⁻¹": null, "highest_vibration_at_Γ_with_the_longitudinal_shift_in_cm⁻¹": null}, "structure": {"cell": {"a": 9.003}, "sites": [["Co", "8c", 0.25, 0.25, 0.25], ["Sb", "24g", 0, 0.1586, 0.3339]], "relaxed_in": "r²SCAN+D3", "starting_structure": "a measured one from the Crystallography Open Database"}, "notes_on_the_results": {"notes": ["Our DFT code calculated the response to a field and the vibrations at Γ by perturbation theory in r²SCAN+D3, for the relaxed crystal. The k-mesh may be coarse for the vibrations. It wasn't refined further, since a small error in their forces would change the static permittivity by under 4%.", "This tool's values are printed only as calculated, and are too unsure to count as results. The response to a field didn't converge with the k-points. Our DFT code puts the error of ε∞ at 2.3.", "Electronic permittivity ε∞, with the ions held: 26.02. Well below the gap and above the vibrations, the mean gives a refractive index of 5.101. In r²SCAN+D3, whose gaps are usually too narrow, the least direct gap is only 0.49 eV, so the index and the figures that follow from it may be too large. In our tests r²SCAN's ε∞ was 7% above measurement in GaAs, but 29% in Cu₂O, whose band edge has d states.", "Born charges in e, as means over directions: Co −5.93 (principal values −6.41, −6.41 and −4.97), Sb +1.98 (principal values +1.60, +1.61 and +2.72).", "Static permittivity, with the ions free and the cell held: 33.2. Of the 7.18 that the ions add to the mean, 2.87 comes from the vibration at 250 cm⁻¹ (kinetic energy 87% Co and 13% Sb), 1.63 from that at 124 cm⁻¹ (90% Sb) and 1.47 from that at 277 cm⁻¹ (85% Co and 15% Sb). The polar vibrations' mean frequency, weighted by what each adds and taken over inverse squares, is 191 cm⁻¹. That leaves out those under 124 cm⁻¹, which together add only 0.09.", "Optical vibrations at Γ, without the longitudinal shift, run from 83 to 277 cm⁻¹, and number 45. The lowest one's kinetic energy is 98% Sb, and the highest one's 85% Co and 15% Sb. With the field that a long polar wave brings, the highest frequency in any direction is 291 cm⁻¹."], "on_the_method": {"caveats": ["This tool's values are printed only as calculated, and are too unsure to count as results.", "In r²SCAN+D3, whose gaps are usually too narrow, the least direct gap is only 0.49 eV, so the index and the figures that follow from it may be too large."]}}, "run_times": {"this_calculation": ["Our DFT code, r²SCAN+D3 DFPT Γ-point phonons, permittivity and Born charges with their ground state (16 atoms, 5×5×5 k-mesh, 10×10×10 k-mesh for the field's response in a reduced basis): 12 min on 16 vCPUs (AMD EPYC).", "Our DFT code, r²SCAN+D3 DFPT permittivity and Born charges with their ground state (16 atoms, 8×8×8 k-mesh, 12×12×12 k-mesh for the field's response in a reduced basis): 9.3 min on 16 vCPUs (AMD EPYC).", "Together these used 5.8 vCPU-hours."]}}